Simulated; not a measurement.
{"formula": "HgIn2Te4", "space_group": "I-42m", "property": "the band gap in the modified Becke–Johnson potential, a semilocal stand-in for a hybrid", "method": {"name": "the mBJ potential, starting from the crystal as relaxed in r²SCAN+rVV10", "program": "VASP 6.6.1", "run_in": "mBJ", "in_general": "Tran and Blaha's potential (2009) is made for gaps. It is self-consistent on the ground state's structure and magnetic order, without spin–orbit coupling. In our tests against measured gaps, it erred by 0.2 eV without bias for 29 common s–p semiconductors, where r²SCAN was 0.55 too low. mBJ averaged 0.7 too low for wide-gap insulators, 0.4 for empty d shells and 1.3 for copper(I). Open d shells can be far off. VASP gives the potential and its levels, and our own scripts find the band edges.", "caveats": ["The authors of mBJ fitted its two parameters to the measured band gaps of 23 solids, and this crystal may have been among them.", "Two orderings of Hg and In have been reported. This is the one in I-42m, and the one in I-4 is calculated apart."]}, "values": {"band_gap_in_mBJ_in_eV": 1.11, "excess_of_the_least_direct_gap_over_the_band_gap_in_mBJ_in_eV": 0}, "structure": {"cell": {"a": 6.217, "c": 12.663}, "sites": [["Hg", "2a", 0, 0, 0], ["In", "4d", 0, 0.5, 0.25], ["Te", "8i", 0.2794, 0.2794, 0.1131]], "relaxed_in": "r²SCAN+rVV10", "starting_structure": "a guess, made by ordering Hg and In as in a defect stannite, in the cell of an entry of the Crystallography Open Database"}, "notes_on_the_results": {"notes": ["Band gap in mBJ, by VASP, on the structure that r²SCAN+rVV10 gave: 1.11 eV, direct, at Γ.", "The potential's strength c, which follows from the cell's mean of |∇ρ|/ρ, is 1.23. Becke and Johnson's own potential has c = 1.", "Band gap in r²SCAN+rVV10 itself, by our DFT code in the ground state: 0.86 eV, direct, at Γ."]}, "run_times": {"this_calculation": ["VASP, mBJ ground state and band-edge search (7 atoms, 75 k-points): 90 s on 16 vCPUs (AMD EPYC)."]}}